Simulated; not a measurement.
{"formula": "Na3ScCr2S6", "space_group": "C2/m", "property": "orbital make-up of the electronic states", "method": {"name": "r²SCAN, with Löwdin's projections of the states", "program": "our DFT code", "known_error": "In our tests on 61 crystals, our DFT code and VASP agreed within 0.05 eV on a centre and 1 point on a share nine times in ten, but another choice of orbitals often changes a share by 10 to 60% of itself, and typically moves a centre by 0.1 eV, or by 0.3 for an early metal's d and 0.7 for a metal's p."}, "notes": ["Our DFT code projects the states on free atoms' orbitals, made orthogonal by Löwdin's method, and our own script averages over energy, so counts and shares are approximate.", "A shell's centre is the mean energy of the middle 80% of its filled states, over all its element's atoms, and its marks are the means around their 10% and 90% points. Its count includes its share of the bonds, so a formally empty shell has one too.", "Energies are from the valence-band top, and states are counted down to −17 eV. A shell may have gaps between its marks, so its centre is a mean and needn't be a level. Weight in a distant band can pull a mark far out, and the centre too.", "The shares of the highest filled and the lowest empty state are means over any states that are degenerate with them. Those within 0.3 eV can differ, since a flatter band nearby can outweigh that state.", "The rest of the states lies in shells that aren't named, such as most elements' outer s, or in no orbital, as between the atoms. Most metals' empty p shells aren't projected on, so their neighbours' counts and shares take in part of that weight.", "The d shell of Sc is wide enough to take in part of the neighbours' states, so its weight in the filled states can be too high.", "The remaining notes are on the crystal's structure and ground state.", "r²SCAN can choose the wrong magnetic order, or give one to a crystal that really has none."], "caution": "The crystal's structure or ground state is in some doubt; see the notes after the results.", "values": {"filled_shells": {"Sc 3d": {"electrons_per_atom": 1.6, "centre_eV": null, "lower_mark_eV": null, "upper_mark_eV": -1.1}, "Cr 3d": {"electrons_per_atom": 4.6, "centre_eV": -1.87, "lower_mark_eV": -4.6, "upper_mark_eV": -0.5}, "S 3p": {"electrons_per_atom": 4.9, "centre_eV": -2.35, "lower_mark_eV": -4.0, "upper_mark_eV": -0.7}}, "shares_within_0.3_eV_of_the_valence_band_top_percent": {"S 3p": 68, "Cr 3d": 28, "Sc 3d": 1, "the rest": 3}, "shares_within_0.3_eV_of_the_conduction_band_bottom_percent": {"Cr 3d": 52, "S 3p": 26, "Sc 3d": 10, "the rest": 11}, "shares_of_the_highest_filled_state_percent": {"S 3p": 95, "Cr 3d": 3, "the rest": 1}, "shares_of_the_lowest_empty_state_percent": {"Cr 3d": 57, "S 3p": 19, "Sc 3d": 9, "the rest": 16}}, "structure": {"cell": {"a": 6.28, "b": 10.877, "c": 6.856, "beta": 107.83}, "sites": [["Na", "2a", 0, 0, 0], ["Na", "4g", 0, 0.336, 0], ["Sc", "2d", 0, 0.5, 0.5], ["Cr", "4h", 0, 0.1669, 0.5], ["S", "4i", 0.2208, 0, 0.7073], ["S", "8j", 0.2434, 0.3258, 0.707]], "relaxed_in": "r²SCAN", "starting_structure": "a calculated one from the Alexandria database"}, "ground_state": {"method": "r²SCAN", "program": "our DFT code", "energy_above_hull_meV_per_atom": 16, "magnetic_order": "antiferromagnetic", "kind_of_order_is_decided_in_this_method": false}, "notes_on_the_results": {"notes": ["Part of Sc 3d lies far down, among the s bands, which pull its lower mark down to −9.6 eV, and can pull its centre too, which comes out at −2.89 eV, so neither is given as a value.", "The remaining notes are on the crystal's structure and ground state.", "The magnetic order is undecided, since the lowest states are too close to rank with confidence.", "The gap depends on the order: in r²SCAN and on the same k-points, another state, with a net moment of 6.0 μB per formula unit, has a gap that is 0.12 eV narrower.", "Without a U, the gap in r²SCAN of a compound with moments on an open d shell can be several times too narrow."]}, "run_times": {"this_property": ["Our DFT code, r²SCAN single point with density of states (24 atoms, 75 k-points, 605-point k-mesh for the density of states, spin-polarised): 81 s on 16 vCPUs (Intel Xeon)."]}}